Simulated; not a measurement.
{"step": "Al(C2H5)2(CH3)* → Al(C2H5)2* + CH3*", "face": "Al₃Ti(110)", "about": "Part of a network of reactions for the thermal atomic layer deposition of Al3Ti on itself. The slab was cut from the crystal at rev-vdW-DF2's lattice (a = 3.833, c = 8.610 Å), and is 8.1 Å thick, with its lowest 57% of atoms held and Al outermost. In rev-vdW-DF2 it had the lowest surface energy of 23 endings of 9 low-index faces that aren't polar, each in its smallest cell, at chemical potentials midway between those of the film's equilibria with its two neighbouring solids. In rev-vdW-DF2's tests of this slab with Cl, CO and an adatom, a finer k-mesh than the energies' moved an energy of adsorption by up to 0.03 eV (1.9%), a wider cell (where the site was the same) by 0.007 eV (0.5%), and more held layers by 0.07 eV (4.5%), where the percentages are of those energies' mean size.", "method": "Plane-wave PAW DFT in our DFT code. rev-vdW-DF2 made the structures and vibrations, from starts that learned potentials proposed, and r²SCAN+rVV10, optB88-vdW and RPBE are single points on those structures. optB88-vdW is close kin to rev-vdW-DF2, so their agreement shows little, and RPBE has no dispersion, so it binds large fragments too weakly. A star marks what is adsorbed. Each fragment is alone in its cell on a clean face, where a film that grows is crowded and rough. Energies are electronic, with no zero-point energy unless they say so. The slab is Al66Ti18, with its lowest 48 atoms held, in a cell of 1.40 nm² by 27.5 Å, with a dipole correction. Its k-mesh is 2×2 shifted for structures and 3×3 shifted for energies, which are extrapolated from a Gaussian smearing of 0.2 eV. Each energy had a search for lower electronic states. rev-vdW-DF2's also tested for a magnet, and the other methods have spin only where it found one. Wavenumbers are with the slab held still, so by the reduced mass the stretch of a bond to one of its atoms is too low, by up to about half where that atom is much the lighter. Reactants and products are each at their lowest found, and apart, from runs that aren't among those timed here. Free molecules and solids were relaxed in rev-vdW-DF2 too, in cells and meshes of their own, and each method has one cutoff for them and the slab. Atoms count as bonded within 1.22 times the sum of their covalent radii plus 0.1 Å, and hollows of different stacking aren't told apart.", "search": "The learned potential PET-MAD began 18 scans and 40 guesses with the bonds half made, and refined the lowest, which it also tried at 24 other places. Another learned potential climbed from 32 copies of the lowest tops. DFT tried 3 of the lowest paths, and a lower one may exist. Moves between sites and conformers are taken to be faster than the step. One calculator jumped between all these structures, which is the likely cause of any warning on its trajectory's energy.", "known_errors": ["Against 15 barriers of small molecules on Ru, Rh, Ir and NiAl, derived from measurements (three are those of functionals that match molecular beams, one of them RPBE), the mean absolute error was 0.41 eV (46% of the mean size) in rev-vdW-DF2, 0.50 (55%) in r²SCAN+rVV10, 0.35 (39%) in optB88-vdW and 0.16 (18%) in RPBE. On average rev-vdW-DF2 put the 7 from the gas 0.56 eV (77%) too low, the 5 splittings on the surface 0.29 eV (31%) too low and the 3 recombinations 0.28 eV (22%) too high. In rev-vdW-DF2, 29 differences between them of over 0.2 eV (0.87 on average) were 58% off, and 86% had the right sign. So rev-vdW-DF2 missed our pass mark (0.2 eV and 25%, with differences under 50% off and 85% right in sign). RPBE met it. Trends between faces are barely tested. No measured case had a halogen, a precursor or a large ligand, or was on Mo or a silicide.", "In all 26 whole reactions that were checked against tabulated enthalpies (of metal halides, carbonyls and RuO₄), all four methods put the way from the gaseous precursor to the film too far uphill, by a mean 1.6 to 1.9 eV a molecule (47% to 57% of the mean size). Their spread doesn't show this error, and how it's shared among the steps is unknown.", "A random 162 steps were searched again on PET-MAD alone, about three times as hard and from another seed. In rev-vdW-DF2 its top was over 0.1 eV lower (about 14% of a typical barrier) in 24, and that much higher in 11. Only 10 of the lower ones were converged saddles that lead to the products, and those were at most 0.5 eV lower.", "As a test of the program alone, VASP made r²SCAN+rVV10 single points on the same structures for 1099 steps of smaller fragments without spin. Its barriers differed from our DFT code's by a mean 0.004 eV (0.6% of their mean size), and by at most 0.03."], "outcome": "The top is a saddle that was converged on DFT's forces, with a negative curvature along its mode. DFT relaxations from its two sides gave the structures before and after it. Those could stop at 0.05 eV/Å, so either may be a shelf and no true minimum.", "top_above_the_reactants_eV": {"rev-vdW-DF2": 0.01, "r²SCAN+rVV10": 0.02, "optB88-vdW": 0.01, "RPBE": 0.01, "range": "0.01 eV, of values near zero (0.01 eV without RPBE)"}, "top_above_the_free_molecule_eV": {"rev-vdW-DF2": -1.08, "r²SCAN+rVV10": -1.24, "optB88-vdW": -1.04, "RPBE": 0.06, "range": "1.30 eV, 152% of their mean size (0.20 eV without RPBE)", "signs": "differ, but only by RPBE's"}, "reaction_energy_eV": {"rev-vdW-DF2": -0.1, "r²SCAN+rVV10": 0.02, "optB88-vdW": -0.16, "RPBE": -0.34, "range": "0.36 eV, 232% of their mean size (0.18 eV without RPBE)", "signs": "too near zero to tell"}, "rates": {"about": "By transition-state theory, at kT/h over the highest in free energy of the top and the two sides, with no tunnelling, diffusion or count of equivalent paths. Where two fragments meet, a constant is per site, and is to be multiplied by both coverages. The adsorbate's atoms vibrate harmonically on a rigid slab, with imaginary modes and those under 50 cm⁻¹ raised to that, which understates the entropy of what is loosely bound.", "°C": [200, 300, 400], "forward": {"rev-vdW-DF2_zero_point_change_to_the_top_eV": 0.0, "rev-vdW-DF2_prefactor_over_the_top_at_300_°C_per_s": "2.6e+12", "log10_rate_constant_per_s": {"rev-vdW-DF2": [12.4, 12.4, 12.4], "r²SCAN+rVV10": [12.2, 12.3, 12.3], "optB88-vdW": [12.4, 12.4, 12.4], "RPBE": [12.4, 12.4, 12.4], "range": [0.2, 0.1, 0.1], "range_without_RPBE": [0.2, 0.1, 0.1]}}, "backward": {"rev-vdW-DF2_zero_point_change_to_the_top_eV": 0.01, "rev-vdW-DF2_prefactor_over_the_top_at_300_°C_per_s": "7.8e+10", "log10_rate_constant_per_s": {"rev-vdW-DF2": [9.7, 9.9, 10.0], "r²SCAN+rVV10": [10.9, 10.9, 10.9], "optB88-vdW": [9.1, 9.4, 9.6], "RPBE": [7.1, 7.8, 8.2], "range": [3.8, 3.1, 2.7], "range_without_RPBE": [1.8, 1.5, 1.3]}}, "from_the_gas": {"about": "Of an ideal gas that is trapped at every collision, and then either leaves or takes this step, on 15 sites a nm².", "collisions_per_site_and_s_at_10_Pa": [8100.0, 7300.0, 6800.0], "log10_chance_per_collision": {"rev-vdW-DF2": [0.0, 0.0, 0.0], "r²SCAN+rVV10": [0.0, 0.0, 0.0], "optB88-vdW": [0.0, 0.0, 0.0], "RPBE": [-7.8, -7.5, -7.3], "range": [7.8, 7.5, 7.3], "range_without_RPBE": [0.0, 0.0, 0.0]}}}, "in_rev-vdW-DF2": {"apart": {"Al(C2H5)2(CH3)*": "Al to 2 Al and 1 Ti; C to 1 Al (×2)", "Al(C2H5)2*": "Al to 4 Al and 1 Ti", "CH3*": "C to 1 Al"}, "along_the_path": {"before": {"eV_against_the_top_on_the_structures_mesh": -0.01, "parting_Al1–C16_Å": 2.29, "bonded": "Al to 2 Al and 1 Ti; C to 1 Al (×2)"}, "top": {"eV_against_the_top_on_the_structures_mesh": 0.0, "parting_Al1–C16_Å": 2.6, "bonded": "Al to 3 Al and 1 Ti; C to 1 Al (×2)"}, "after": {"eV_against_the_top_on_the_structures_mesh": -0.03, "parting_Al1–C16_Å": 3.12, "bonded": "Al to 3 Al and 1 Ti; C to 1 Al (×2)"}}, "at_the_top": {"bonds_to_the_slab_Å": {"Al1–Al(s)": [2.61, 2.7, 3.17], "Al1–Ti(s)": [2.75], "C2–Al(s)": [2.18], "C16–Al(s)": [2.09]}, "own_bonds_Å": {"Al1–C2": 2.34, "C2–C5": 1.53, "Al1–C9": 2.0, "C9–C12": 1.53}, "bader_charge_e": -1.23, "bader_charges_e": {"Al1": 1.06, "C2": -0.8, "C5": 0.03, "C9": -0.65, "C12": 0.03, "C16": -0.75}, "work_function_eV": {"clean": 4.3, "with_it": 4.0}, "d_band_centre_of_the_bonded_atoms_when_clean_eV": 1.23, "largest_move_of_a_slab_atom_Å": 0.2, "wavenumbers_cm-1": "58i 33 69 79 84 96 104 137 161 174 189 216 225 237 262 329 362 405 490 555 567 595 613 871 900 934 939 983 994 1159 1166 1185 1198 1215 1361 1363 1372 1376 1386 1404 1415 1437 1444 1458 2866 2886 2888 2896 2913 2928 2944 2956 2975 2978 2980 2991 3001", "structure_Å": "Al1 0.00 0.00 1.46; C2 1.43 1.63 2.32; H3 1.55 2.74 2.31; H4 0.62 1.52 3.06; C5 2.70 0.98 2.88; H6 2.69 -0.12 2.80; H7 3.61 1.32 2.34; H8 2.86 1.24 3.94; C9 -0.08 -1.20 3.06; H10 -1.01 -1.78 2.90; H11 0.73 -1.95 2.89; C12 -0.01 -0.69 4.50; H13 -0.09 -1.52 5.22; H14 -0.83 0.00 4.73; H15 0.93 -0.17 4.71; C16 -1.78 1.72 2.26; H17 -1.35 1.03 3.01; H18 -2.86 1.59 2.38; H19 -1.52 2.74 2.59; Ti(s) -0.12 -0.35 -1.26; Al(s) 1.32 1.83 0.16; Al(s) 1.25 -2.50 -0.04; Al(s) -1.55 1.81 0.19"}}, "notes": ["No barrier was sought between the gas and its adsorbed state."], "run_times": ["a search for a fragment's poses with the learned potential PET-MAD (103 atoms): 1,188 s on 16 vCPUs (AMD EPYC).", "a search for a step's saddles with the learned potential PET-MAD (103 atoms): 2,264 s on 16 vCPUs (Intel Xeon).", "rev-vdW-DF2 search for a saddle and its ends in our DFT code, with the learned potential PET-MAD choosing the steps, 2 runs (103 atoms): 509 to 2,392 s each on 16 vCPUs (Intel Xeon).", "rev-vdW-DF2 relaxation of a slab in our DFT code (84 atoms): 22 s on 16 vCPUs (AMD EPYC).", "rev-vdW-DF2 single point on a slab in our DFT code, with a search for lower electronic states, 3 runs (84 to 103 atoms): 15 to 438 s each on 16 vCPUs (AMD EPYC, Intel Xeon).", "r²SCAN+rVV10 single point on a slab in our DFT code, with a search for lower electronic states, 2 runs (84 to 103 atoms): 85 to 114 s each on 16 vCPUs (AMD EPYC).", "optB88-vdW single point on a slab in our DFT code, with a search for lower electronic states, 2 runs (84 to 103 atoms): 29 to 122 s each on 16 vCPUs (AMD EPYC, Intel Xeon).", "RPBE single point on a slab in our DFT code, with a search for lower electronic states, 2 runs (84 to 103 atoms): 21 to 57 s each on 16 vCPUs (AMD EPYC, Intel Xeon).", "searches for saddles and their ends with a learned potential, and not DFT (103 atoms): 25 s on one shared H100.", "rev-vdW-DF2 force constants of an adsorbate by finite differences in our DFT code, 4 runs (103 atoms): 371 to 494 s each on 16 vCPUs (AMD EPYC, Intel Xeon)."]}